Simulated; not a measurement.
{"formula": "KBr", "space_group": "Fm-3m", "property": "the optical frequencies, with the atoms that move in each", "method": {"name": "lattice dynamics at Γ, starting from the crystal as relaxed in B3LYP", "program": "our DFT code", "run_in": "B3LYP", "as_run": ["Our DFT code calculated the vibrations at Γ by perturbation theory in B3LYP, for the relaxed crystal."], "in_general": "The harmonic frequencies at the zone centre of the primitive cell are calculated in the ground state's own method and magnetic order, for a metal or an insulator. They leave out the longitudinal shift, anharmonicity and the rest of the zone, so they can't show that a crystal is stable. Against 15 or more crystals' measurements, r²SCAN's and HSE06's highest frequency was typically 2 or 3% off, more if soft. Our DFT code gives the force constants, or VASP the forces on displaced atoms, from which our own scripts take them. The scripts impose the crystal's symmetry and the acoustic sum rule, and find the modes."}, "notes": ["Our DFT code calculated the vibrations at Γ by perturbation theory in B3LYP, for the relaxed crystal."], "values": {"lowest_optical_vibration_at_Γ_in_cm⁻¹": 99, "highest_vibration_at_Γ_without_the_longitudinal_shift_in_cm⁻¹": 99}, "structure": {"cell": {"a": 6.743}, "sites": [["K", "4a", 0, 0, 0], ["Br", "4b", 0.5, 0.5, 0.5]], "relaxed_in": "B3LYP", "starting_structure": "a measured one from the Crystallography Open Database"}, "notes_on_the_results": {"notes": ["Optical vibrations at Γ in cm⁻¹: 99 (×3). Its kinetic energy is 67% K and 33% Br. In a polar crystal these are the transverse frequencies.", "Each element's frequency in cm⁻¹, if one of its atoms moved in every primitive cell, all in step, with the other atoms held, as a root mean square over sites and directions: K 81 and Br 57. The root mean square of all the frequencies at Γ, with the three acoustic ones as zero, is 70 cm⁻¹."]}, "run_times": {"this_calculation": ["Our DFT code, B3LYP DFPT Γ-point phonons with their ground state (2 atoms, 5×5×5 k-mesh): 18 s on 16 vCPUs (Intel Xeon)."]}}